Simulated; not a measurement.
{"formula": "Ag2BeSiSe4", "space_group": "I-4", "property": "point defect", "of": {"defect": "Al on Si's site"}, "method": {"name": "r²SCAN supercell at one k-point, searched from several starting structures in PBEsol, corrected for its size, and set against HSE06's band edges", "program": "VASP 6.6.1, with our DFT code for the band edges and the permittivity, and pydefect 0.10.1 for the correction", "known_error": "Twenty-four acceptors' levels were 0.26 eV from measured ones on average, and mostly too deep; formation energies were 0.5 eV off for Schottky and Frenkel pairs, nearly all in halides, and a like calculation of neutral oxygen vacancies was 0.8 eV off."}, "notes": ["Charges from +1 to −1 were calculated, in a supercell of 48 atoms whose images lie 10.7 Å apart. There, at one mean-value k-point, away from Γ, VASP relaxed eight defect structures with PBEsol, and then, with r²SCAN, the best at each charge that the defect held. A relaxation stops, often at its first step in the second functional, once it is predicted to gain under 4 meV more in the first or 8 meV in the second, and that gain is counted. One that runs out of steps may have up to 50 meV left. The size correction (after Kumagai and Oba) uses a static permittivity of 8.9 to 9.6 by axis.", "The remaining notes are on the crystal's structure and ground state.", "r²SCAN puts Cu's and Ag's filled d levels too high, so such a compound's gap is typically 0.6 to 1.1 eV too narrow, and can close."], "caution": "Some of these results are doubtful; see the notes after them.", "values": {"host_band_gap_eV": 2.44, "stable_charges": [0, -1], "transition_levels": [{"charges": "0/-1", "above_valence_band_eV": 0.18, "below_conduction_band_eV": 2.26, "kind": "probably a shallow acceptor"}], "formation_energy_with_fermi_level_at_valence_band_top_eV": {"0": 0.9, "-1": 1.09}, "formation_energy_with_fermi_level_in_mid_gap_eV": -0.13, "growth_for_these_energies": {"favours_the_defect": "most", "chemical_potentials_from_elements_at_0_K_eV": {"Al": -2.69, "Si": -1.58}, "in_equilibrium_with": ["the phases into which the crystal would decompose, in its place", "elemental Se", "solid Ag₈SiSe₆ from Alexandria", "solid SiSe₂ (structure by analogy)", "solid AgAlSe₂ from the Materials Project"]}, "unpaired_electrons": {"0": 1, "-1": 0}}, "structure": {"cell": {"a": 5.907, "c": 10.243}, "sites": [["Ag", "2a", 0, 0, 0], ["Ag", "2c", 0, 0.5, 0.25], ["Be", "2b", 0, 0, 0.5], ["Si", "2d", 0, 0.5, 0.75], ["Se", "8g", 0.1946, 0.2484, 0.6219]], "relaxed_in": "r²SCAN", "starting_structure": "a calculated one from the Alexandria database"}, "ground_state": {"method": "r²SCAN", "program": "our DFT code", "energy_above_hull_meV_per_atom": 17, "magnetic_order": "none"}, "notes_on_the_results": {"notes": ["Aligned by the mean electrostatic potential, HSE06's valence-band top lies 0.39 eV below r²SCAN's, and its conduction-band bottom 0.17 eV above r²SCAN's, whose gap is 1.87 eV with the supercell's settings. Unless it is said below, a deep level stays put while those edges move, so its depth changes by that edge's shift.", "At a charge of 0 the hole has a wide orbital made of the band's own states, so that hole's energy is counted from the valence-band top, and moves with it from r²SCAN to HSE06.", "At a charge of −1, it has 4 Se at 2.37 Å, where Si had 4 Se at 2.29 Å. At a charge of 0, with one unpaired electron, it has 4 Se at 2.38 Å, where Si had 4 Se at 2.29 Å.", "These energies put the crystal 17 meV per atom above its competing phases of other formulas, which is within the functional's error, so it is taken as level with them, which narrows the chemical potentials' range or fixes them.", "The following capture's numbers are only for information, and aren't settled, since a carrier has a wide orbital, which so small a cell confines. At a charge of 0 the defect can capture an electron from the conduction-band bottom, which frees 2.26 eV. The atoms then move, by 1.2 amu^½ Å in mass-weighted distance, and give 0.08 eV to phonons, so the emission peaks at 2.18 eV. Of that relaxation, 0.06 eV is the correction for the cell's size, mostly for the ions' polarisation beyond it. The motion and its forces are only those within the cell. They relax too little within the cell for the phonons' energy to be told from noise, but by a classical estimate the band is 0.15 eV wide at half its height at 300 K. As it came, that energy is 39 meV, for a Huang–Rhys factor of 2.1, which is only for information. The two states' parabolas cross 14.8 eV up, which is the classical barrier to capture without light. Any error in HSE06's gap passes into these energies.", "With the Fermi level at the valence-band top, the formation energy is 1.07 eV at a charge of +1. By these runs that charge is never stable, and in a larger cell the defect may not keep it.", "With the Fermi level less than 1.35 eV below the conduction-band bottom its energy is below zero, so it would form until it had pushed the Fermi level back.", "The level (0/−1) is probably shallow, since nearly all of its depth is the correction for the cell's size. Only the nearest neighbours are listed, so longer bonds may be left out. HSE06 often makes so wide a gap too narrow, by a few tenths of an eV or, in the widest, by over 2 eV, so levels may lie further from one edge or both than is given, and one just inside the true gap may be missed. The edges' error also passes into the formation energies of charged states, and of those with a shallow or localised carrier."]}, "run_times": {"this_property": ["Our DFT code, r²SCAN single point (8 atoms, 4×4×4 k-mesh): 11 s on 4 vCPUs (AMD EPYC).", "Our DFT code, HSE06 single point with band energies (8 atoms, 4×4×4 k-mesh, bands at 2 k-points): 35 s on 16 vCPUs (AMD EPYC).", "Our DFT code, r²SCAN single point with band energies (8 atoms, 5×5×5 k-mesh, bands at 4 k-points): 9 s on 4 vCPUs (AMD EPYC).", "Our DFT code, r²SCAN DFPT Γ-point phonons, permittivity and Born charges with their ground state (8 atoms, 5×5×5 k-mesh, further k-points of its own for the field's response): 58 s on 16 vCPUs (AMD EPYC).", "pydefect, finite-size charge corrections, 11 runs: 2 to 3 s each on 4 vCPUs (AMD EPYC), summing to 23 s.", "Its runs, timed or not, include those on the perfect crystal, and any on an element, but not those behind its hull of competing phases."]}}